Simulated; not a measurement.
{"defect": "a vacancy of As", "place": "0.9 Å into the GaAs from interface 1, the upper (110) face of GaAs under HfO₂", "stack": "HfO₂ on GaAs(110)", "series": ["the As vacancy in a stack of HfO₂ on GaAs(110), by its depth at interface 1, the upper (110) face of GaAs under HfO₂"], "model": "The clean cell has 217 atoms and is 11.3 × 12.0 Å in the plane. It repeats 16 Å of GaAs and 11 Å of amorphous HfO₂, with no vacuum. The cell is a periodic stack of 16 Å of GaAs(110), at its own r²SCAN lattice in the plane, and 11 Å of amorphous HfO₂, of about 9.7 g/cm³. The channel's two faces have 10 As–Hf, 10 Ga–O, 2 Ga–H and 2 As–H bonds. The film has just enough oxygen to close every shell. The learned potentials NEP89 and PET-MAD melted the film and cooled it over about 160 ps, with restraints that kept the faces' chosen bonds, the layers and a small dipole, and kept it from crystallising. It was chosen from several such quenches for a clean gap and a weak field in the channel, in r²SCAN. r²SCAN made and undid 12 defects in it, to let it settle, and relaxed its atoms and its period. A real interface has many local structures, and this is only one model. Its faces' As was allowed to bond to the film's metal but not to O, which sets a large dipole. One As atom there is threefold. In HSE06 the film's bands, and probably its defects' levels with them, lie 1.1 eV lower against the channel than on a cation-terminated (001) face, and the barrier for electrons is 1.0 eV in place of 2.1.", "method": "Plane-wave PAW DFT in our DFT code, with waves that fade out about a cutoff of 510 eV and end at 561, the one k-point (¼, ¼, ¼) and 0.01 eV of Gaussian smearing. The meta-GGA r²SCAN and the screened hybrid HSE06 each relaxed all the atoms, at a fixed lattice. The learned potential PET-MAD, which knows no charge, relaxed 72 starts near this site and proposed 32 forms. Rough neutral single points, and then the relaxed states' orbitals, suggested which charges could be stable with the Fermi level between about -1.6 and 2.1 eV on HSE06's scale below. No charge past ±4 was tried, nor past ±2 in a cell that differs from the clean one only by an O atom or an added H. r²SCAN relaxed the likeliest forms, and some that were built by rule, with the charge +3, +2, +1, 0, −1, −2, −3 or −4. In each charge that it held, it also relaxed any new form among the lowest two that another learned potential found from those forms and 32 or more distortions. That search had two rounds, whose starts and forms are counted together, repeats included. The second had more and other distortions, and handed up to twice as many forms to r²SCAN. HSE06 relaxed the lowest of them and further starts, with the charge +3, +2, +1, 0, −1, −2 or −3. Each charge's lowest state was then solved again, in every functional, with a free spin and a search for lower electronic states. A charge counts only if it stays at the defect. Its periodic images are removed by this study's own solution of Komsa and Pasquarello's model, with a Gaussian charge and a fitted dipole between layers of calculated permittivity, lined up at the far atoms. As a check, HSE06 relaxed each state again in a cell of twice the area, without that search. A layer's band edges are calculated apart, in the same functional on a k-mesh, and lined up by the potential at its inner atoms. They are the bulk material's, and lack a thin layer's confinement, though a monolayer's are those of the lone sheet. A crystal's have r²SCAN's shift from spin–orbit coupling, which nothing else has, and a glass's lie in the tails of its bands. No energy has vibrations or temperature.", "known_errors": "Against 10 measured levels of dangling bonds at Si and SiC under SiO₂, HSE06 was 0.58 eV off on average (28% of the gap). That failed our check, as it did no better between like cases than predicting no change. On Si its +1/0 levels were on average 0.31 eV too low (28%), and its 0/−1 levels 0.13 eV too high (12%). On SiC those of a C adatom over a second-layer C, which may not be the measured centre, were 2.01 eV too high (62%). Against 46 measured levels of main-group defects in bulk crystals, placed in the middle of such stacks' channels, HSE06 gave a value for 43, and was 0.13 eV off on average (7% of the gap). That missed our marks, but beat predicting no change between like cases. Against 24 measured levels of transition metals placed likewise, HSE06 was 0.18 eV off on average (13% of the gap). That passed our check. Against 9 measured levels in insulators, which are less surely assigned, HSE06 gave a value for 7, and was 0.54 eV off on average (8% of the insulator's calculated gap), mostly too low. That missed our marks, but beat predicting no change between like cases. Against 36 measured valence offsets at insulators, HSE06 was 0.73 eV off on average (36% of their size), mostly too low. That missed our marks, but beat predicting no change between like cases. HSE06's isotropic hyperfine couplings were a median of 22% from 9 measured ones. That missed our marks, but beat predicting no change between like cases. This stack's HSE06 barrier for holes from GaAs into amorphous HfO₂, as a mean over its interfaces, is 0.92 eV (38%) over the median of 3 laboratories' measurements, which span 0.8 eV. This stack's HSE06 barrier for electrons from the valence edge of GaAs into amorphous HfO₂, as a mean over its interfaces, is 1.04 eV (32%) under one laboratory's measurement. A 4×4 k-mesh moved r²SCAN's formation energies of seven defects by up to 0.03 eV (about 1%) in a stack on Si that is 12 Å wide, and a Si vacancy's by 0.18 eV (about 5%) in one of 11 Å. The search for forms had one round unless the method says two, and it can miss a lower one, above all in a glass. After one round, a harder search put some charge over 0.1 eV lower in r²SCAN in 18 of 70 random defects, by 0.55 eV on average (19% of those formation energies) and up to 1.3. After two, a third round did so in 8 of 50 others, by 0.47 eV on average (23% of those formation energies) and up to 1.0. A state with fewer than two unpaired electrons had our DFT code's light search for lower electronic states, and its standard one lowered none of 180 such states. In 139 defects, VASP's r²SCAN levels on the same structures differed by 0.02 eV on average (0.8% of the first layer's HSE06 gap).", "notes": ["In HSE06's charge −2 and −3 a neighbouring Ga has moved into the vacant site and left its own, which makes another defect. So a level between such a charge and another joins two different defects.", "In HSE06's charge +1, 0, −1, −2 and −3 the stack has rebonded well beyond the defect, and an atom over 5 Å away has moved by over 1 Å. Its energy and levels include that rearrangement.", "In HSE06's charge +1, 0, −1, −2 and −3 the atoms that have moved or rebonded reach nearly or right across the cell, so that form may need its own periodic images. ", "At a level outside the gap of GaAs, one of the two charges would in time give its carrier to those bands. It stays at the defect here, since this thin cell's gap is wider or its own atoms hold it."], "conventions": "Edges, levels and orbitals count from each functional's own valence edge of GaAs, where that layer comes nearest to the defect. A formation energy has the Fermi level there, and exchanges atoms with grey As. A solid element has its r²SCAN structure, with rVV10 for As, a dense k-mesh, and no spin unless it's Cr, Mn, Fe, Co or Ni. Atoms keep their numbers in the clean stack. The near atoms' places count from the defect's centre, with z across the layers. Each is at its periodic image nearest that, so a bond may cross the cell's edge. An IAO charge is an atom's charge in our DFT code's intrinsic atomic orbitals. A distortion includes any shift of whole layers against each other, which so small a cell can exaggerate.", "the_site_in_the_clean_stack_in_HSE06": {"atoms": [{"atom": "As87", "bonds_angstrom": ["Ga 2.447", "Ga 2.470", "Ga 2.495", "Hf 2.963"], "bond_angles_degrees": [66.2, 97.8, 106.5, 112.5, 125.8, 127.7], "iao_charge": -0.34}], "distances_between_its_neighbours_angstrom": [2.99, 3.7, 3.96, 4.13, 4.82, 4.9]}, "band_edges_eV": {"HSE06": {"GaAs": {"valence": 0.0, "conduction": 1.25}, "amorphous HfO₂": {"valence": -3.48, "conduction": 2.07}}, "HISS": {"GaAs": {"valence": 0.0, "conduction": 1.62}, "amorphous HfO₂": {"valence": -3.94, "conduction": 2.42}}, "TASK": {"GaAs": {"valence": 0.0, "conduction": 1.56}, "amorphous HfO₂": {"valence": -3.13, "conduction": 2.19}}, "r²SCAN": {"GaAs": {"valence": 0.0, "conduction": 0.85}, "amorphous HfO₂": {"valence": -2.94, "conduction": 1.51}}, "G₀W₀ from HSE06, in the bulk crystal, on HSE06's scale, with no like correction to the defect's levels": {"known_error": "G₀W₀'s edges aren't shown to be better than the hybrids'. It has no vertex terms or vibrations, its gap of Si is 1.41 eV, or 26% over the 1.12 measured at room temperature, and a start from r²SCAN made seven crystals' gaps 6 to 15% narrower.", "GaAs": {"valence": -0.58, "conduction": 0.91}}}, "lowest held charges as the Fermi level rises through the gap of GaAs": {"HSE06": ["+1", "−1", "−3"], "HISS": ["+1", "−1", "−3"], "TASK": ["+1", "−1", "−3"], "r²SCAN": ["+1", "−1", "−3"]}, "charge_transition_levels": [{"charges": "+3/+2", "eV": {"HSE06": 0.29, "HISS": 0.47, "TASK": 0.03, "r²SCAN": 0.03}, "against GaAs": {"in the gap": ["HSE06", "HISS", "TASK", "r²SCAN"]}, "in_HSE06": {"both_charges_can_be_the_lowest": false, "mass_weighted_distortion_angstrom_root_u": 6.5, "from the edges of GaAs, eV": {"over_valence": 0.29, "under_conduction": 0.96}, "from the edges of amorphous HfO₂, eV": {"over_valence": 3.77, "under_conduction": 1.78}, "at the fixed atoms of charge +3": {"vertical_level_eV": 0.87, "relaxation_energy_eV": 0.58}, "at the fixed atoms of charge +2": {"vertical_level_eV": -0.34}, "eV in a cell of twice the area": 0.32}}, {"charges": "+3/+1", "eV": {"HSE06": -0.32, "HISS": -0.17, "TASK": -0.44, "r²SCAN": -0.49}, "against GaAs": {"under the valence edge": ["HSE06", "HISS", "TASK", "r²SCAN"]}, "in_HSE06": {"both_charges_can_be_the_lowest": true, "mass_weighted_distortion_angstrom_root_u": 30.5, "note": "The two charges differ in their bonds, so the distortion and any relaxation energy include that rebonding, which may have a barrier.", "from the edges of GaAs, eV": {"over_valence": -0.32, "under_conduction": 1.57}, "from the edges of amorphous HfO₂, eV": {"over_valence": 3.16, "under_conduction": 2.4}}}, {"charges": "+2/+1", "eV": {"HSE06": -0.94, "HISS": -0.81, "TASK": -0.91, "r²SCAN": -1.02}, "against GaAs": {"under the valence edge": ["HSE06", "HISS", "TASK", "r²SCAN"]}, "in_HSE06": {"both_charges_can_be_the_lowest": false, "mass_weighted_distortion_angstrom_root_u": 29.9, "note": "The two charges differ in their bonds, so the distortion and any relaxation energy include that rebonding, which may have a barrier.", "from the edges of GaAs, eV": {"over_valence": -0.94, "under_conduction": 2.19}, "from the edges of amorphous HfO₂, eV": {"over_valence": 2.54, "under_conduction": 3.01}, "at the fixed atoms of charge +2": {"vertical_level_eV": 0.73, "relaxation_energy_eV": 1.68}}}, {"charges": "+1/0", "eV": {"HSE06": 0.83, "HISS": 1.0, "TASK": 0.66, "r²SCAN": 0.52}, "against GaAs": {"in the gap": ["HSE06", "HISS", "TASK", "r²SCAN"]}, "in_HSE06": {"both_charges_can_be_the_lowest": false, "mass_weighted_distortion_angstrom_root_u": 6.0, "from the edges of GaAs, eV": {"over_valence": 0.83, "under_conduction": 0.42}, "from the edges of amorphous HfO₂, eV": {"over_valence": 4.31, "under_conduction": 1.25}, "at the fixed atoms of charge +1": {"vertical_level_eV": 1.41, "relaxation_energy_eV": 0.59}, "at the fixed atoms of charge 0": {"vertical_level_eV": 0.0, "relaxation_energy_eV": 0.83}}}, {"charges": "+1/−1", "eV": {"HSE06": 0.67, "HISS": 0.89, "TASK": 0.61, "r²SCAN": 0.39}, "against GaAs": {"in the gap": ["HSE06", "HISS", "TASK", "r²SCAN"]}, "in_HSE06": {"both_charges_can_be_the_lowest": true, "mass_weighted_distortion_angstrom_root_u": 20.3, "note": "The two charges differ in their bonds, so the distortion and any relaxation energy include that rebonding, which may have a barrier.", "from the edges of GaAs, eV": {"over_valence": 0.67, "under_conduction": 0.58}, "from the edges of amorphous HfO₂, eV": {"over_valence": 4.15, "under_conduction": 1.4}}}, {"charges": "0/−1", "eV": {"HSE06": 0.51, "HISS": 0.78, "TASK": 0.57, "r²SCAN": 0.26}, "against GaAs": {"in the gap": ["HSE06", "HISS", "TASK", "r²SCAN"]}, "in_HSE06": {"both_charges_can_be_the_lowest": false, "mass_weighted_distortion_angstrom_root_u": 17.1, "note": "The two charges differ in their bonds, so the distortion and any relaxation energy include that rebonding, which may have a barrier.", "from the edges of GaAs, eV": {"over_valence": 0.51, "under_conduction": 0.74}, "from the edges of amorphous HfO₂, eV": {"over_valence": 3.99, "under_conduction": 1.56}, "at the fixed atoms of charge 0": {"vertical_level_eV": 1.33, "relaxation_energy_eV": 0.81}, "at the fixed atoms of charge −1": {"vertical_level_eV": -0.33, "relaxation_energy_eV": 0.84}}}, {"charges": "−1/−2", "eV": {"HSE06": 1.13, "HISS": 1.4, "TASK": 1.08, "r²SCAN": 0.81}, "against GaAs": {"in the gap": ["HSE06", "HISS", "TASK", "r²SCAN"]}, "in_HSE06": {"both_charges_can_be_the_lowest": false, "mass_weighted_distortion_angstrom_root_u": 12.8, "note": "The two charges differ in their bonds, so the distortion and any relaxation energy include that rebonding, which may have a barrier.", "from the edges of GaAs, eV": {"over_valence": 1.13, "under_conduction": 0.12}, "from the edges of amorphous HfO₂, eV": {"over_valence": 4.61, "under_conduction": 0.94}, "at the fixed atoms of charge −1": {"vertical_level_eV": 1.67, "relaxation_energy_eV": 0.54}, "at the fixed atoms of charge −2": {"vertical_level_eV": 0.2, "relaxation_energy_eV": 0.93}}}, {"charges": "−1/−3", "eV": {"HSE06": 1.04, "HISS": 1.27, "TASK": 0.94, "r²SCAN": 0.75}, "against GaAs": {"in the gap": ["HSE06", "HISS", "TASK", "r²SCAN"]}, "in_HSE06": {"both_charges_can_be_the_lowest": true, "mass_weighted_distortion_angstrom_root_u": 13.8, "note": "The two charges differ in their bonds, so the distortion and any relaxation energy include that rebonding, which may have a barrier.", "from the edges of GaAs, eV": {"over_valence": 1.04, "under_conduction": 0.21}, "from the edges of amorphous HfO₂, eV": {"over_valence": 4.53, "under_conduction": 1.03}}}, {"charges": "−2/−3", "eV": {"HSE06": 0.96, "HISS": 1.14, "TASK": 0.81, "r²SCAN": 0.69}, "against GaAs": {"in the gap": ["HSE06", "HISS", "TASK", "r²SCAN"]}, "in_HSE06": {"both_charges_can_be_the_lowest": false, "mass_weighted_distortion_angstrom_root_u": 3.8, "note": "The two charges differ in their bonds, so the distortion and any relaxation energy include that rebonding, which may have a barrier.", "from the edges of GaAs, eV": {"over_valence": 0.96, "under_conduction": 0.29}, "from the edges of amorphous HfO₂, eV": {"over_valence": 4.44, "under_conduction": 1.12}, "at the fixed atoms of charge −2": {"vertical_level_eV": 1.23, "relaxation_energy_eV": 0.27}, "at the fixed atoms of charge −3": {"vertical_level_eV": 0.68, "relaxation_energy_eV": 0.28}}}], "U = E(q+1) + E(q−1) − 2E(q), in eV, by q": {"+2": {"HSE06": -1.23, "HISS": -1.28, "TASK": -0.93, "r²SCAN": -1.05}, "+1": {"HSE06": 1.77, "HISS": 1.8, "TASK": 1.57, "r²SCAN": 1.54}, "0": {"HSE06": -0.31, "HISS": -0.22, "TASK": -0.09, "r²SCAN": -0.26}, "−1": {"HSE06": 0.62, "HISS": 0.62, "TASK": 0.51, "r²SCAN": 0.55}, "−2": {"HSE06": -0.17, "HISS": -0.26, "TASK": -0.27, "r²SCAN": -0.12}}, "charge_states": [{"charge": "+3", "formation_energy_eV": {"HSE06": 1.98, "HISS": 1.77, "r²SCAN": 2.73}, "in_HSE06": {"net_spin_moment_mu_B": 0, "atoms": [{"atom": "Ga76", "bonds_angstrom": {"As77": 2.395, "As73": 2.398, "As62": 2.401}, "bond_angles_degrees": [112.6, 119.2, 123.4], "iao_charge": 0.24, "iao_charge_in_the_clean_stack": 0.1}, {"atom": "Ga94", "bonds_angstrom": {"O102": 1.82, "As79": 2.331, "As89": 2.349}, "bond_angles_degrees": [93.0, 120.1, 146.9], "iao_charge": 0.48, "iao_charge_in_the_clean_stack": 0.3}, {"atom": "Ga91", "bonds_angstrom": {"O100": 1.848, "As86": 2.372, "As83": 2.395}, "bond_angles_degrees": [113.3, 121.0, 124.0], "iao_charge": 0.52, "iao_charge_in_the_clean_stack": 0.33}, {"atom": "Hf154", "bonds_angstrom": {"O137": 2.002, "O175": 2.017, "O139": 2.122, "O135": 2.137, "O102": 2.244, "As89": 2.83}, "iao_charge": 1.48, "iao_charge_in_the_clean_stack": 1.41}], "distances_across_the_defect_angstrom": {"Ga94–Hf154": 3.24, "Ga76–Ga94": 4.76, "Ga76–Ga91": 5.01, "Ga94–Ga91": 5.37, "Ga76–Hf154": 5.58, "Ga91–Hf154": 5.66}, "largest_move_of_a_host_atom_angstrom": {"within 5 Å": 0.73, "beyond": 0.15}, "localised_orbitals": [{"eV": 0.84, "spin": "both", "filling": 0.0, "share_on_the_near_atoms": 0.64, "largest_shares": {"Ga76": 0.21, "Ga91": 0.14, "Ga94": 0.07, "Hf154": 0.04}}, {"eV": 1.32, "spin": "both", "filling": 0.0, "share_on_the_near_atoms": 0.41, "largest_shares": {"Ga76": 0.11, "Ga91": 0.1, "Hf179": 0.05, "Ga96": 0.04}}], "included_correction_for_periodic_images_eV": 0.54, "near_atoms_angstrom": {"O175": [-1.23, -0.83, 2.7], "Ga76": [-1.83, 0.09, -2.52], "Hf154": [0.09, -2.25, 2.17], "Ga91": [1.72, 2.66, -0.1], "Ga94": [1.58, -2.68, -0.67], "O102": [2.04, -2.4, 1.07], "O135": [1.53, -0.85, 2.88], "O145": [0.75, 1.73, 3.21], "O100": [2.74, 2.14, 1.34], "As89": [-0.35, -3.9, -0.09], "As73": [-3.04, -1.89, -1.91], "Hf160": [-1.13, 0.94, 3.81], "Hf182": [2.6, 0.84, 3.06], "As83": [2.71, 2.13, -2.22], "As62": [-0.07, 0.11, -4.15], "As86": [-0.1, 4.17, 0.17], "As79": [2.94, -1.88, -2.38], "As77": [-2.88, 2.22, -2.28], "O139": [-1.55, -3.33, 2.99], "O137": [1.08, -3.58, 3.3]}}, "change of HSE06's formation energy in a cell of twice the area, eV": -0.09, "higher_forms_without_the_electronic_search": {"r²SCAN": [{"eV_higher": 0.49, "net_spin_moment_mu_B": 0, "new_bonds_angstrom": {"Ga76–O102": 2.05, "Ga91–O102": 2.1, "O116–Hf195": 2.55}, "broken_bonds_angstrom": {"O102–Hf154": 3.85, "O102–Hf172": 5.35}}, {"eV_higher": 0.77, "net_spin_moment_mu_B": 0, "new_bonds_angstrom": {"Ga76–As89": 2.58}, "broken_bonds_angstrom": {"As89–Ga96": 4.65}}]}}, {"charge": "+2", "formation_energy_eV": {"HSE06": 2.27, "HISS": 2.23, "r²SCAN": 2.76}, "in_HSE06": {"net_spin_moment_mu_B": 1, "atoms": [{"atom": "Ga76", "bonds_angstrom": {"As73": 2.48, "As62": 2.482, "As77": 2.483}, "bond_angles_degrees": [101.7, 106.3, 111.6], "iao_charge": -0.03, "iao_charge_in_the_clean_stack": 0.1}, {"atom": "Ga94", "bonds_angstrom": {"O102": 1.83, "As79": 2.329, "As89": 2.351}, "bond_angles_degrees": [92.8, 119.2, 147.0], "iao_charge": 0.45, "iao_charge_in_the_clean_stack": 0.3}, {"atom": "Ga91", "bonds_angstrom": {"O100": 1.862, "As86": 2.373, "As83": 2.395}, "bond_angles_degrees": [112.7, 119.4, 124.5], "iao_charge": 0.49, "iao_charge_in_the_clean_stack": 0.33}, {"atom": "Hf154", "bonds_angstrom": {"O137": 2.011, "O175": 2.017, "O139": 2.129, "O135": 2.142, "O102": 2.239, "As89": 2.823}, "iao_charge": 1.48, "iao_charge_in_the_clean_stack": 1.41}], "distances_across_the_defect_angstrom": {"Ga94–Hf154": 3.2, "Ga76–Ga94": 4.18, "Ga76–Ga91": 4.4, "Ga76–Hf154": 4.96, "Ga94–Ga91": 5.24, "Ga91–Hf154": 5.57}, "largest_move_of_a_host_atom_angstrom": {"within 5 Å": 0.64, "beyond": 0.14}, "hirshfeld_spins": {"Ga76": 0.44, "As62": 0.07, "As73": 0.07}, "hyperfine_couplings_MHz": [{"atom": "Ga76", "isotope": "Ga-69", "isotropic": 1458.5, "principal_values": [1375.4, 1378.4, 1621.9]}, {"atom": "As62", "isotope": "As-75", "isotropic": 75.1, "principal_values": [51.0, 54.8, 119.5]}, {"atom": "As73", "isotope": "As-75", "isotropic": 73.5, "principal_values": [51.0, 54.7, 114.8]}, {"atom": "As77", "isotope": "As-75", "isotropic": 43.5, "principal_values": [28.4, 31.7, 70.4]}], "localised_orbitals": [{"eV": -0.33, "spin": "up", "filling": 1.0, "share_on_the_near_atoms": 0.64, "largest_shares": {"Ga76": 0.33, "As62": 0.07, "As73": 0.06, "As77": 0.05}}, {"eV": 0.72, "spin": "down", "filling": 0.0, "share_on_the_near_atoms": 0.71, "largest_shares": {"Ga76": 0.3, "Ga91": 0.09, "Ga94": 0.06, "As62": 0.05}}, {"eV": 1.28, "spin": "up", "filling": 0.0, "share_on_the_near_atoms": 0.59, "largest_shares": {"Ga91": 0.2, "Hf154": 0.06, "Ga94": 0.06, "Ga96": 0.06}}, {"eV": 1.43, "spin": "down", "filling": 0.0, "share_on_the_near_atoms": 0.49, "largest_shares": {"Ga91": 0.15, "Ga76": 0.09, "Hf179": 0.06, "Ga96": 0.05}}], "included_correction_for_periodic_images_eV": 0.25, "near_atoms_angstrom": {"Ga76": [-1.42, 0.08, -1.99], "Ga94": [1.52, -2.6, -0.69], "O175": [-1.25, -0.82, 2.7], "Ga91": [1.66, 2.6, -0.12], "Hf154": [0.07, -2.24, 2.14], "O102": [2.02, -2.37, 1.05], "O135": [1.52, -0.84, 2.88], "O100": [2.72, 2.13, 1.34], "O145": [0.74, 1.73, 3.21], "As89": [-0.34, -3.91, -0.1], "As73": [-2.99, -1.84, -1.91], "Hf182": [2.58, 0.84, 3.04], "Hf160": [-1.14, 0.95, 3.8], "As83": [2.72, 2.13, -2.22], "As62": [-0.1, 0.1, -4.1], "As86": [-0.1, 4.16, 0.18], "As77": [-2.81, 2.11, -2.25], "As79": [2.94, -1.88, -2.39], "O139": [-1.57, -3.32, 2.97], "O137": [1.06, -3.57, 3.27]}}, "change of HSE06's formation energy in a cell of twice the area, eV": -0.06, "higher_forms_without_the_electronic_search": {"r²SCAN": [{"eV_higher": 0.08, "net_spin_moment_mu_B": 1}, {"eV_higher": 0.45, "net_spin_moment_mu_B": 1}]}}, {"charge": "+1", "formation_energy_eV": {"HSE06": 1.33, "HISS": 1.43, "r²SCAN": 1.74}, "in_HSE06": {"net_spin_moment_mu_B": 0, "atoms": [{"atom": "Ga76", "bonds_angstrom": {"As77": 2.462, "As62": 2.471, "As73": 2.533, "Ga91": 2.613}, "bond_angles_degrees": [92.9, 95.3, 103.3, 106.2, 107.8, 147.3], "iao_charge": 0.01, "iao_charge_in_the_clean_stack": 0.1}, {"atom": "Ga94", "bonds_angstrom": {"O102": 1.83, "As79": 2.344, "As89": 2.361}, "bond_angles_degrees": [94.6, 129.9, 135.5], "iao_charge": 0.47, "iao_charge_in_the_clean_stack": 0.3}, {"atom": "Ga91", "bonds_angstrom": {"As86": 2.454, "As83": 2.513, "Ga76": 2.613}, "bond_angles_degrees": [110.7, 114.2, 119.0], "iao_charge": 0.19, "iao_charge_in_the_clean_stack": 0.33}, {"atom": "Hf154", "bonds_angstrom": {"O135": 1.953, "O137": 2.028, "O175": 2.072, "O139": 2.118, "O102": 2.379, "As89": 2.778}, "iao_charge": 1.47, "iao_charge_in_the_clean_stack": 1.41}, {"atom": "O100", "bonds_angstrom": {"Hf179": 1.927, "Hf182": 1.952}, "bond_angles_degrees": [123.1], "iao_charge": -0.72, "iao_charge_in_the_clean_stack": -0.76}, {"atom": "O112", "bonds_angstrom": {"Hf172": 2.095, "Hf208": 2.104, "Hf202": 2.134}, "bond_angles_degrees": [99.1, 101.5, 125.9], "iao_charge": -0.78, "iao_charge_in_the_clean_stack": -0.77}, {"atom": "Hf179", "bonds_angstrom": {"O100": 1.927, "O173": 1.943, "O136": 2.049, "O151": 2.2, "As92": 2.742}, "iao_charge": 1.46, "iao_charge_in_the_clean_stack": 1.5}, {"atom": "Hf128", "bonds_angstrom": {"O134": 2.022, "O129": 2.047, "O122": 2.067, "O121": 2.073, "O210": 2.144, "O171": 2.187}, "iao_charge": 1.56, "iao_charge_in_the_clean_stack": 1.56}], "distances_across_the_defect_angstrom": {"Ga76–Ga91": 2.61, "Ga94–Hf154": 3.13, "Ga76–Ga94": 4.76, "Ga94–Ga91": 4.95, "Ga76–Hf154": 5.33, "Ga91–Hf154": 5.35}, "new_bonds_angstrom": {"Ga76–Ga91": 2.61, "O112–Hf172": 2.09, "O166–Hf172": 2.21}, "broken_bonds_angstrom": {"Ga91–O100": 3.81, "O112–Hf179": 3.37, "Hf128–O156": 3.15, "O135–Hf172": 3.2, "O171–Hf172": 3.69, "O173–Hf182": 3.69}, "largest_move_of_a_host_atom_angstrom": {"within 5 Å": 1.28, "beyond": 1.35}, "localised_orbitals": [{"eV": 1.34, "spin": "both", "filling": 0.0, "share_on_the_near_atoms": 0.64, "largest_shares": {"Ga91": 0.19, "Ga76": 0.09, "Ga94": 0.09, "Hf154": 0.06}}, {"eV": 1.54, "spin": "both", "filling": 0.0, "share_on_the_near_atoms": 0.42, "largest_shares": {"Ga91": 0.11, "Ga76": 0.09, "Ga61": 0.04, "As73": 0.04}}, {"eV": 1.68, "spin": "both", "filling": 0.0, "share_on_the_near_atoms": 0.38, "largest_shares": {"Ga94": 0.09, "Ga91": 0.09, "Ga84": 0.03, "As89": 0.03}}], "included_correction_for_periodic_images_eV": 0.06, "near_atoms_angstrom": {"Ga91": [0.37, 1.9, -0.86], "Ga76": [-1.39, 0.37, -2.03], "O175": [-1.22, -1.0, 2.74], "O135": [1.38, -1.05, 2.71], "Hf154": [0.14, -2.47, 2.21], "Ga94": [1.75, -2.83, -0.45], "As73": [-2.88, -1.67, -1.87], "O145": [0.82, 1.6, 3.39], "O100": [3.05, 1.53, 1.83], "As83": [2.54, 2.11, -2.12], "O102": [2.28, -2.96, 1.3], "As89": [-0.31, -3.95, -0.1], "Hf160": [-1.06, 0.82, 3.79], "As86": [-0.33, 4.08, 0.02], "As79": [2.87, -1.91, -2.29], "As62": [-0.14, 0.14, -4.15], "Hf182": [2.49, 0.38, 3.3], "As77": [-3.0, 2.22, -2.3], "O139": [-1.55, -3.48, 3.01], "O137": [0.95, -3.96, 3.33], "O151": [2.25, 4.06, 2.81], "Hf179": [4.1, 3.13, 2.07], "Hf172": [3.03, -3.78, 2.98], "O171": [4.44, -0.41, 3.55], "O121": [2.86, -2.42, 4.69], "O173": [-5.67, 2.01, 2.35], "O134": [-4.66, -1.16, 4.62], "As92": [5.23, 4.19, -0.19], "O122": [4.93, -3.22, 3.25], "O136": [4.54, 3.9, 3.92], "Hf128": [4.88, -2.04, 4.95], "O112": [4.06, -5.59, 2.75], "Hf202": [3.07, 5.29, 4.26], "Hf208": [-5.28, -4.95, 2.8], "O129": [4.54, -0.74, 6.49], "O210": [-5.64, -3.45, 6.34]}}, "higher_forms_without_the_electronic_search": {"r²SCAN": [{"eV_higher": 0.72, "net_spin_moment_mu_B": 0, "new_bonds_angstrom": {"Ga76–Ga91": 2.64}, "broken_bonds_angstrom": {"Ga91–O100": 3.71, "O173–Hf182": 3.43}}, {"eV_higher": 1.03, "net_spin_moment_mu_B": 0, "new_bonds_angstrom": {"Ga61–Ga76": 2.58, "As73–Hf154": 3.08, "H103–Hf179": 2.25}, "broken_bonds_angstrom": {"Ga61–As73": 4.15}}]}}, {"charge": "0", "formation_energy_eV": {"HSE06": 2.15, "HISS": 2.42, "r²SCAN": 2.26}, "in_HSE06": {"net_spin_moment_mu_B": 1, "atoms": [{"atom": "Ga76", "bonds_angstrom": {"As77": 2.471, "As62": 2.477, "As73": 2.532, "Ga91": 2.593}, "bond_angles_degrees": [93.3, 95.8, 103.4, 105.7, 107.0, 147.2], "iao_charge": 0.01, "iao_charge_in_the_clean_stack": 0.1}, {"atom": "Ga94", "bonds_angstrom": {"O102": 1.909, "As79": 2.384, "As89": 2.451}, "bond_angles_degrees": [91.1, 119.4, 126.0], "iao_charge": 0.2, "iao_charge_in_the_clean_stack": 0.3}, {"atom": "Ga91", "bonds_angstrom": {"As86": 2.457, "As83": 2.52, "Ga76": 2.593}, "bond_angles_degrees": [109.5, 114.0, 119.7], "iao_charge": 0.18, "iao_charge_in_the_clean_stack": 0.33}, {"atom": "Hf154", "bonds_angstrom": {"O135": 1.951, "O175": 2.075, "O137": 2.079, "O139": 2.15, "O102": 2.374, "As89": 2.82}, "iao_charge": 1.39, "iao_charge_in_the_clean_stack": 1.41}, {"atom": "O100", "bonds_angstrom": {"Hf179": 1.926, "Hf182": 1.959}, "bond_angles_degrees": [122.1], "iao_charge": -0.72, "iao_charge_in_the_clean_stack": -0.76}, {"atom": "O112", "bonds_angstrom": {"Hf208": 2.095, "Hf172": 2.115, "Hf202": 2.122}, "bond_angles_degrees": [99.6, 101.6, 126.1], "iao_charge": -0.78, "iao_charge_in_the_clean_stack": -0.77}, {"atom": "Hf179", "bonds_angstrom": {"O100": 1.926, "O173": 1.944, "O136": 2.057, "O151": 2.197, "As92": 2.738}, "iao_charge": 1.46, "iao_charge_in_the_clean_stack": 1.5}, {"atom": "Hf128", "bonds_angstrom": {"O134": 2.026, "O122": 2.054, "O121": 2.059, "O129": 2.06, "O210": 2.148, "O171": 2.186}, "iao_charge": 1.56, "iao_charge_in_the_clean_stack": 1.56}], "distances_across_the_defect_angstrom": {"Ga76–Ga91": 2.59, "Ga94–Hf154": 2.81, "Ga76–Ga94": 4.26, "Ga94–Ga91": 4.35, "Ga91–Hf154": 5.23, "Ga76–Hf154": 5.24}, "new_bonds_angstrom": {"Ga76–Ga91": 2.59, "O112–Hf172": 2.12, "O166–Hf172": 2.27}, "broken_bonds_angstrom": {"Ga91–O100": 3.77, "O112–Hf179": 3.38, "Hf128–O156": 3.13, "O135–Hf172": 3.17, "O171–Hf172": 3.7, "O173–Hf182": 3.68}, "largest_move_of_a_host_atom_angstrom": {"within 5 Å": 1.28, "beyond": 1.32}, "hirshfeld_spins": {"Ga94": 0.32, "Hf154": 0.19, "As89": 0.12}, "hyperfine_couplings_MHz": [{"atom": "Ga94", "isotope": "Ga-69", "isotropic": 710.3, "principal_values": [624.5, 630.6, 875.6]}, {"atom": "As89", "isotope": "As-75", "isotropic": 98.5, "principal_values": [55.0, 60.2, 180.4]}, {"atom": "Ga76", "isotope": "Ga-69", "isotropic": 103.1, "principal_values": [98.4, 99.7, 111.2]}, {"atom": "Hf154", "isotope": "Hf-177", "isotropic": 69.1, "principal_values": [61.2, 63.1, 82.8]}], "localised_orbitals": [{"eV": 0.11, "spin": "up", "filling": 1.0, "share_on_the_near_atoms": 0.78, "largest_shares": {"Ga94": 0.28, "As89": 0.13, "Hf154": 0.11, "As79": 0.05}}, {"eV": 1.27, "spin": "down", "filling": 0.0, "share_on_the_near_atoms": 0.72, "largest_shares": {"Ga94": 0.22, "Ga91": 0.12, "Hf154": 0.09, "As89": 0.08}}, {"eV": 1.68, "spin": "up", "filling": 0.0, "share_on_the_near_atoms": 0.51, "largest_shares": {"Ga91": 0.16, "Ga76": 0.12, "As86": 0.05, "Ga61": 0.05}}, {"eV": 1.72, "spin": "down", "filling": 0.0, "share_on_the_near_atoms": 0.43, "largest_shares": {"Ga91": 0.12, "Ga76": 0.1, "Ga61": 0.05, "As73": 0.05}}], "included_correction_for_periodic_images_eV": -0.01, "near_atoms_angstrom": {"Ga91": [0.38, 1.85, -0.85], "Ga76": [-1.38, 0.34, -2.01], "Ga94": [1.47, -2.33, -0.3], "O175": [-1.24, -0.95, 2.71], "Hf154": [0.14, -2.41, 2.18], "O135": [1.36, -1.06, 2.9], "As73": [-2.86, -1.71, -1.87], "O145": [0.82, 1.62, 3.4], "O100": [3.04, 1.54, 1.81], "As83": [2.54, 2.08, -2.12], "O102": [2.3, -2.9, 1.32], "Hf160": [-1.05, 0.83, 3.79], "As86": [-0.29, 4.04, 0.03], "As89": [-0.27, -4.05, -0.08], "As79": [2.8, -1.94, -2.23], "As62": [-0.14, 0.12, -4.15], "Hf182": [2.5, 0.41, 3.32], "As77": [-2.99, 2.19, -2.3], "O139": [-1.56, -3.43, 3.0], "O137": [0.95, -3.96, 3.3], "O151": [2.25, 4.06, 2.81], "Hf179": [4.09, 3.13, 2.06], "Hf172": [3.01, -3.75, 2.94], "O171": [4.44, -0.4, 3.56], "O121": [2.87, -2.41, 4.7], "O173": [5.66, 2.02, 2.35], "O134": [-4.66, -1.15, 4.61], "As92": [5.23, 4.18, -0.2], "O122": [4.93, -3.21, 3.24], "O136": [4.55, 3.91, 3.91], "Hf128": [4.89, -2.04, 4.93], "O112": [4.05, -5.58, 2.74], "Hf202": [3.08, 5.31, 4.25], "Hf208": [-5.29, -4.94, 2.78], "O129": [4.54, -0.73, 6.48], "O210": [-5.63, -3.43, 6.35]}}, "higher_forms_without_the_electronic_search": {"HSE06": [{"eV_higher": 0.08, "net_spin_moment_mu_B": 1, "new_bonds_angstrom": {"Ga76–Ga91": 2.6, "As86–Hf162": 3.11, "O112–Hf172": 2.14, "O114–Hf141": 2.62, "O121–Hf182": 2.8, "O135–Hf160": 2.34, "O145–Hf207": 2.41, "O166–Hf172": 2.24}, "broken_bonds_angstrom": {"As86–Hf199": 3.65, "Ga91–O100": 3.87, "O112–Hf179": 3.42, "Hf128–O156": 3.16, "O135–Hf172": 3.73, "O171–Hf172": 3.65, "O173–Hf182": 3.74}}], "r²SCAN": [{"eV_higher": 0.06, "net_spin_moment_mu_B": 1, "new_bonds_angstrom": {"Ga76–Ga91": 2.6, "As86–Hf162": 3.11, "O112–Hf172": 2.14, "O114–Hf141": 2.6, "O121–Hf182": 2.74, "O135–Hf160": 2.32, "O145–Hf207": 2.38, "O166–Hf172": 2.26}, "broken_bonds_angstrom": {"As86–Hf199": 3.64, "Ga91–O100": 3.87, "O112–Hf179": 3.41, "Hf128–O156": 3.16, "O135–Hf172": 3.74, "O171–Hf172": 3.65, "O173–Hf182": 3.76}}, {"eV_higher": 0.14, "net_spin_moment_mu_B": 1, "new_bonds_angstrom": {"Ga76–Ga91": 2.68, "As86–Hf162": 3.11, "O112–Hf172": 2.1, "O166–Hf172": 2.24}, "broken_bonds_angstrom": {"Ga91–O100": 3.4, "O112–Hf179": 3.35, "Hf128–O156": 3.15, "O135–Hf172": 3.2, "O171–Hf172": 3.71, "O173–Hf182": 3.69}}, {"eV_higher": 0.85, "net_spin_moment_mu_B": 1, "new_bonds_angstrom": {"Ga76–Ga94": 2.83}}, {"eV_higher": 0.93, "net_spin_moment_mu_B": 1}, {"eV_higher": 1.13, "net_spin_moment_mu_B": 1, "new_bonds_angstrom": {"Ga61–Ga76": 2.58, "As73–Hf154": 2.99, "H103–Hf179": 2.23}, "broken_bonds_angstrom": {"Ga61–As73": 4.12, "O102–Hf154": 3.36}}, {"eV_higher": 1.7, "net_spin_moment_mu_B": 1, "new_bonds_angstrom": {"Ga91–Hf154": 3.01, "O137–Hf216": 2.48}, "broken_bonds_angstrom": {"O137–Hf154": 3.87, "O139–Hf154": 3.71}}]}}, {"charge": "−1", "formation_energy_eV": {"HSE06": 2.67, "HISS": 3.2, "r²SCAN": 2.52}, "in_HSE06": {"net_spin_moment_mu_B": 0, "atoms": [{"atom": "Ga76", "bonds_angstrom": {"As77": 2.457, "As62": 2.483, "As73": 2.542, "Ga91": 2.587}, "bond_angles_degrees": [94.7, 95.3, 104.9, 106.1, 108.9, 144.0], "iao_charge": 0.01, "iao_charge_in_the_clean_stack": 0.1}, {"atom": "Ga94", "bonds_angstrom": {"As79": 2.47, "As89": 2.702, "Hf154": 2.845}, "bond_angles_degrees": [59.8, 99.5, 145.8], "iao_charge": -0.03, "iao_charge_in_the_clean_stack": 0.3}, {"atom": "Ga91", "bonds_angstrom": {"As86": 2.501, "As83": 2.534, "Ga76": 2.587}, "bond_angles_degrees": [107.9, 114.6, 118.5], "iao_charge": 0.14, "iao_charge_in_the_clean_stack": 0.33}, {"atom": "Hf154", "bonds_angstrom": {"O135": 2.014, "O175": 2.065, "O137": 2.13, "O139": 2.147, "O102": 2.24, "As89": 2.766, "Ga94": 2.845}, "iao_charge": 1.37, "iao_charge_in_the_clean_stack": 1.41}, {"atom": "As86", "bonds_angstrom": {"Ga75": 2.452, "Ga91": 2.501, "Ga96": 2.509, "Hf162": 3.101}, "bond_angles_degrees": [83.7, 101.8, 102.9, 112.7, 120.0, 123.7], "iao_charge": -0.3, "iao_charge_in_the_clean_stack": -0.31}, {"atom": "Hf199", "bonds_angstrom": {"O151": 2.012, "O183": 2.039, "O114": 2.083, "O145": 2.113, "O159": 2.15, "O150": 2.265}, "iao_charge": 1.56, "iao_charge_in_the_clean_stack": 1.53}, {"atom": "O100", "bonds_angstrom": {"Hf179": 1.945, "Hf182": 1.964}, "bond_angles_degrees": [132.3], "iao_charge": -0.74, "iao_charge_in_the_clean_stack": -0.76}, {"atom": "O102", "bonds_angstrom": {"Hf172": 2.012, "Hf154": 2.24, "Hf182": 2.343}, "bond_angles_degrees": [98.1, 101.1, 112.5], "iao_charge": -0.79, "iao_charge_in_the_clean_stack": -0.74}], "distances_across_the_defect_angstrom": {"Ga76–Ga91": 2.59, "Ga94–Hf154": 2.85, "Ga94–Ga91": 3.37, "Ga76–Ga94": 3.62, "Ga91–Hf154": 5.14, "Ga76–Hf154": 5.29}, "new_bonds_angstrom": {"Ga76–Ga91": 2.59, "As86–Hf162": 3.1, "O102–Hf182": 2.34, "O112–Hf172": 2.22, "O114–Hf141": 2.56, "O121–Hf182": 2.59, "O135–Hf160": 2.15, "O145–Hf207": 2.29, "Hf160–O188": 2.77, "O166–Hf172": 2.2}, "broken_bonds_angstrom": {"As86–Hf199": 3.65, "Ga91–O100": 3.92, "Ga94–O102": 2.71, "O112–Hf179": 3.56, "Hf128–O156": 3.14, "O135–Hf172": 3.75, "O171–Hf172": 3.49, "O173–Hf182": 3.84}, "largest_move_of_a_host_atom_angstrom": {"within 5 Å": 1.34, "beyond": 1.22}, "localised_orbitals": [{"eV": -0.28, "spin": "both", "filling": 1.0, "share_on_the_near_atoms": 0.68, "largest_shares": {"Ga94": 0.19, "As89": 0.17, "Ga91": 0.07, "As86": 0.06}}, {"eV": 1.59, "spin": "both", "filling": 0.0, "share_on_the_near_atoms": 0.6, "largest_shares": {"Ga91": 0.2, "Ga76": 0.1, "Ga94": 0.06, "As86": 0.06}}, {"eV": 1.71, "spin": "both", "filling": 0.0, "share_on_the_near_atoms": 0.39, "largest_shares": {"Ga91": 0.09, "Ga94": 0.09, "Ga76": 0.05, "Hf154": 0.03}}], "included_correction_for_periodic_images_eV": -0.03, "near_atoms_angstrom": {"Ga94": [1.13, -1.4, -0.29], "Ga91": [0.33, 1.83, -0.85], "Ga76": [-1.47, 0.4, -2.05], "O175": [-1.48, -1.0, 2.4], "Hf154": [0.12, -2.29, 2.22], "O135": [0.63, -0.79, 3.47], "O102": [2.34, -1.99, 2.07], "O100": [2.89, 1.31, 2.07], "As89": [-0.08, -3.81, -0.09], "As73": [-2.91, -1.68, -1.85], "As83": [2.5, 2.08, -2.13], "As79": [2.67, -1.87, -2.16], "O183": [-1.14, 2.5, 2.79], "Hf160": [-0.95, 0.63, 3.76], "As86": [-0.32, 4.09, 0.01], "As62": [-0.19, 0.15, -4.16], "Hf182": [2.5, -0.08, 3.41], "O145": [0.92, 1.64, 3.98], "As77": [-3.06, 2.26, -2.3], "O139": [-1.5, -3.43, 3.05], "Ga75": [-1.59, 4.22, -2.08], "Hf199": [0.36, 3.64, 3.57], "O137": [0.98, -4.02, 3.12], "Hf162": [-2.58, 3.96, 2.12], "Hf179": [3.96, 2.93, 2.14], "O151": [2.2, 4.01, 2.85], "Hf172": [3.02, -3.64, 2.99], "Ga96": [1.17, -5.92, -0.12], "O159": [-1.05, 5.18, 3.08], "O114": [0.32, 3.29, 5.62], "O150": [0.97, 5.55, 4.62]}}, "higher_forms_without_the_electronic_search": {"HSE06": [{"eV_higher": 0.04, "net_spin_moment_mu_B": 0, "new_bonds_angstrom": {"Ga76–Ga91": 2.59, "O102–Hf182": 2.34, "O112–Hf172": 2.22, "O121–Hf182": 2.71, "O135–Hf160": 2.18, "Hf160–O188": 2.74, "O166–Hf172": 2.2}, "broken_bonds_angstrom": {"Ga91–O100": 3.92, "Ga94–O102": 2.7, "O112–Hf179": 3.56, "Hf128–O156": 3.13, "O135–Hf172": 3.68, "O171–Hf172": 3.54, "O173–Hf182": 3.92}}], "r²SCAN": [{"eV_higher": 0.09, "net_spin_moment_mu_B": 0, "new_bonds_angstrom": {"Ga76–Ga91": 2.58, "O112–Hf172": 2.19, "O121–Hf182": 2.78, "O135–Hf160": 2.26, "Hf160–O188": 2.79, "O166–Hf172": 2.29}, "broken_bonds_angstrom": {"Ga91–O100": 3.82, "O112–Hf179": 3.45, "Hf128–O156": 3.13, "O135–Hf172": 3.68, "O171–Hf172": 3.64, "O173–Hf182": 3.84}}, {"eV_higher": 0.27, "net_spin_moment_mu_B": 0, "new_bonds_angstrom": {"Ga76–Ga94": 2.55, "O102–Hf182": 2.39, "O112–Hf172": 2.24, "O114–Hf141": 2.56, "O121–Hf182": 2.59, "O135–Hf160": 2.15, "O145–Hf207": 2.3, "Hf160–O188": 2.79, "O166–Hf172": 2.24}, "broken_bonds_angstrom": {"Ga91–O100": 2.86, "Ga94–O102": 3.58, "O112–Hf179": 3.48, "Hf128–O156": 3.14, "O135–Hf172": 3.79, "O171–Hf172": 3.52, "O173–Hf182": 3.84}}, {"eV_higher": 0.67, "net_spin_moment_mu_B": 0, "new_bonds_angstrom": {"Ga76–Ga91": 2.76, "As86–Hf162": 3.04, "O112–Hf172": 2.12, "O114–Hf141": 2.6, "O121–Hf182": 2.68, "O135–Hf160": 2.33, "O145–Hf207": 2.34, "O166–Hf172": 2.24}, "broken_bonds_angstrom": {"Ga91–O100": 3.18, "O112–Hf179": 3.39, "Hf128–O156": 3.16, "O135–Hf172": 3.77, "O171–Hf172": 3.69, "O173–Hf182": 3.8}}, {"eV_higher": 1.13, "net_spin_moment_mu_B": 0, "new_bonds_angstrom": {"Ga76–Ga94": 2.74, "Ga91–Ga94": 2.57}, "broken_bonds_angstrom": {"As89–Ga94": 4.02, "O173–Hf182": 3.21}}, {"eV_higher": 1.2, "net_spin_moment_mu_B": 0, "new_bonds_angstrom": {"Ga76–Ga91": 2.67, "Ga76–Ga94": 2.59}, "broken_bonds_angstrom": {"As73–Ga76": 3.14, "Ga76–As77": 3.21}}, {"eV_higher": 1.25, "net_spin_moment_mu_B": 0, "new_bonds_angstrom": {"As86–Hf162": 3.09}, "broken_bonds_angstrom": {"Ga91–O100": 2.97, "O173–Hf182": 3.46}}]}}, {"charge": "−2", "formation_energy_eV": {"HSE06": 3.8, "HISS": 4.6, "r²SCAN": 3.33}, "in_HSE06": {"net_spin_moment_mu_B": 1, "atoms": [{"atom": "Ga76", "bonds_angstrom": {"As62": 2.492, "As73": 2.506, "As77": 2.552, "Ga94": 2.586}, "bond_angles_degrees": [98.8, 100.6, 103.0, 104.0, 111.1, 138.2], "iao_charge": -0.02, "iao_charge_in_the_clean_stack": 0.1}, {"atom": "Ga94", "bonds_angstrom": {"Ga76": 2.586, "Ga91": 2.645, "As79": 2.68, "Hf154": 2.916}, "bond_angles_degrees": [79.0, 104.6, 105.7, 116.0, 116.1, 128.1], "iao_charge": -0.22, "iao_charge_in_the_clean_stack": 0.3}, {"atom": "Ga91", "bonds_angstrom": {"As83": 2.562, "As86": 2.585, "Ga94": 2.645}, "bond_angles_degrees": [101.6, 103.7, 146.7], "iao_charge": 0.08, "iao_charge_in_the_clean_stack": 0.33}, {"atom": "Hf154", "bonds_angstrom": {"O135": 2.02, "O175": 2.078, "O137": 2.158, "O139": 2.2, "O102": 2.215, "As89": 2.77, "Ga94": 2.916}, "iao_charge": 1.36, "iao_charge_in_the_clean_stack": 1.41}, {"atom": "As89", "bonds_angstrom": {"Ga78": 2.392, "Ga96": 2.464, "Hf154": 2.77}, "bond_angles_degrees": [107.6, 113.5, 138.9], "iao_charge": -0.32, "iao_charge_in_the_clean_stack": -0.31}, {"atom": "O100", "bonds_angstrom": {"Hf179": 1.944, "Hf182": 1.972}, "bond_angles_degrees": [132.7], "iao_charge": -0.73, "iao_charge_in_the_clean_stack": -0.76}, {"atom": "O102", "bonds_angstrom": {"Hf172": 2.003, "Hf154": 2.215, "Hf182": 2.251}, "bond_angles_degrees": [99.5, 101.9, 115.9], "iao_charge": -0.78, "iao_charge_in_the_clean_stack": -0.74}, {"atom": "O112", "bonds_angstrom": {"Hf202": 2.045, "Hf208": 2.076, "Hf172": 2.237}, "bond_angles_degrees": [99.5, 101.2, 125.8], "iao_charge": -0.79, "iao_charge_in_the_clean_stack": -0.77}], "distances_across_the_defect_angstrom": {"Ga76–Ga94": 2.59, "Ga94–Ga91": 2.65, "Ga94–Hf154": 2.92, "Ga76–Ga91": 3.33, "Ga91–Hf154": 4.72, "Ga76–Hf154": 4.95}, "new_bonds_angstrom": {"Ga76–Ga94": 2.59, "As86–Hf162": 3.1, "Ga91–Ga94": 2.65, "O102–Hf182": 2.25, "O112–Hf172": 2.24, "O114–Hf141": 2.52, "O121–Hf182": 2.61, "O135–Hf160": 2.14, "O145–Hf207": 2.25, "Hf160–O188": 2.8, "O166–Hf172": 2.21}, "broken_bonds_angstrom": {"As89–Ga94": 3.09, "Ga91–O100": 3.13, "Ga94–O102": 3.33, "O112–Hf179": 3.53, "Hf128–O156": 3.14, "O135–Hf172": 3.77, "O171–Hf172": 3.49, "O173–Hf182": 3.83}, "largest_move_of_a_host_atom_angstrom": {"within 5 Å": 1.45, "beyond": 1.19}, "hirshfeld_spins": {"As89": 0.35, "Ga94": 0.13, "Ga91": 0.11, "As86": 0.09}, "hyperfine_couplings_MHz": [{"atom": "Ga91", "isotope": "Ga-69", "isotropic": 1056.4, "principal_values": [1040.5, 1046.8, 1081.9]}, {"atom": "Ga94", "isotope": "Ga-69", "isotropic": 947.8, "principal_values": [924.6, 930.5, 988.2]}, {"atom": "As89", "isotope": "As-75", "isotropic": 146.2, "principal_values": [28.5, 30.7, 379.4]}, {"atom": "As86", "isotope": "As-75", "isotropic": 124.4, "principal_values": [95.0, 112.1, 166.0]}], "localised_orbitals": [{"eV": -0.12, "spin": "up", "filling": 1.0, "share_on_the_near_atoms": 0.74, "largest_shares": {"Ga94": 0.2, "Ga76": 0.17, "Ga91": 0.09, "As62": 0.07}}, {"eV": 0.0, "spin": "down", "filling": 1.0, "share_on_the_near_atoms": 0.75, "largest_shares": {"Ga94": 0.19, "Ga76": 0.17, "Ga91": 0.1, "As62": 0.07}}, {"eV": 0.29, "spin": "up", "filling": 1.0, "share_on_the_near_atoms": 0.77, "largest_shares": {"As89": 0.2, "Ga91": 0.15, "Ga94": 0.15, "As86": 0.09}}, {"eV": 1.12, "spin": "down", "filling": 0.0, "share_on_the_near_atoms": 0.75, "largest_shares": {"As89": 0.28, "Ga94": 0.13, "Ga91": 0.11, "As86": 0.08}}], "included_correction_for_periodic_images_eV": 0.09, "near_atoms_angstrom": {"Ga94": [0.48, -0.85, -0.39], "Ga91": [0.84, 1.77, -0.26], "Ga76": [-1.38, -0.01, -1.98], "O175": [-1.45, -0.96, 2.39], "Hf154": [0.18, -2.23, 2.16], "As79": [2.45, -1.73, -1.98], "O135": [0.64, -0.75, 3.46], "O102": [2.37, -1.93, 2.12], "O100": [2.91, 1.35, 2.05], "As89": [-0.28, -3.83, -0.05], "Hf160": [-0.94, 0.67, 3.73], "As83": [2.54, 2.15, -2.15], "As73": [-3.08, -1.86, -1.95], "As86": [-0.25, 4.09, 0.05], "As77": [-2.9, 2.02, -2.22], "As62": [-0.23, 0.11, -4.19], "Hf182": [2.53, -0.07, 3.37], "O145": [0.94, 1.69, 3.98], "Ga78": [-1.66, -3.85, -2.0], "O139": [-1.47, -3.39, 3.03], "O137": [1.01, -3.99, 3.08], "Hf179": [4.0, 2.96, 2.14], "Hf172": [3.03, -3.62, 2.97], "Ga96": [1.13, -5.85, -0.12], "O112": [4.08, -5.58, 2.72], "Hf202": [3.12, 5.36, 4.17], "Hf208": [-5.27, -4.99, 2.76]}}, "higher_forms_without_the_electronic_search": {"HSE06": [{"eV_higher": 0.05, "net_spin_moment_mu_B": 1, "new_bonds_angstrom": {"Ga76–Ga91": 2.77, "As86–Hf162": 3.06, "Ga91–Ga94": 2.81, "O102–Hf182": 2.26, "O112–Hf172": 2.23, "O114–Hf141": 2.52, "O121–Hf182": 2.59, "O135–Hf160": 2.14, "O145–Hf207": 2.25, "Hf160–O188": 2.79, "O166–Hf172": 2.21}, "broken_bonds_angstrom": {"As86–Hf199": 3.61, "As89–Ga94": 2.87, "Ga91–O100": 3.55, "Ga94–O102": 3.01, "O112–Hf179": 3.54, "Hf128–O156": 3.14, "O135–Hf172": 3.77, "O171–Hf172": 3.49, "O173–Hf182": 3.84}}], "r²SCAN": [{"eV_higher": 0.05, "net_spin_moment_mu_B": 1, "new_bonds_angstrom": {"Ga76–Ga91": 2.83, "As86–Hf162": 3.07, "Ga91–Ga94": 2.69, "O102–Hf182": 2.26, "O112–Hf172": 2.24, "O114–Hf141": 2.51, "O121–Hf182": 2.57, "O135–Hf160": 2.14, "O145–Hf207": 2.26, "Hf160–O188": 2.76, "O166–Hf172": 2.22}, "broken_bonds_angstrom": {"As86–Hf199": 3.62, "As89–Ga94": 3.05, "Ga91–O100": 3.51, "Ga94–O102": 3.08, "O112–Hf179": 3.54, "Hf128–O156": 3.15, "O135–Hf172": 3.76, "O171–Hf172": 3.49, "O173–Hf182": 3.85}}, {"eV_higher": 0.77, "net_spin_moment_mu_B": 1, "new_bonds_angstrom": {"Ga76–Ga94": 2.51, "Ga91–Ga94": 2.57, "Hf117–O204": 2.32, "O137–Hf216": 2.07}, "broken_bonds_angstrom": {"As79–Ga94": 2.86, "As89–Ga94": 3.57, "Ga94–O102": 3.21, "Hf128–O171": 3.04, "O173–Hf182": 3.08, "O204–Hf216": 3.16}}, {"eV_higher": 1.08, "net_spin_moment_mu_B": 1, "new_bonds_angstrom": {"Ga91–Hf154": 3.03, "Ga94–Ga96": 2.43, "H103–Hf179": 2.11, "O137–Hf216": 2.28}, "broken_bonds_angstrom": {"As79–Ga94": 3.95, "As89–Ga96": 4.45, "O137–Hf154": 4.05, "O139–Hf154": 3.73}}, {"eV_higher": 1.15, "net_spin_moment_mu_B": 1, "new_bonds_angstrom": {"Ga76–Hf154": 3.09, "Ga91–Hf154": 2.84, "O137–Hf216": 2.37}, "broken_bonds_angstrom": {"As89–Hf154": 3.86, "O137–Hf154": 4.05, "O139–Hf154": 3.84}}, {"eV_higher": 1.65, "net_spin_moment_mu_B": 1, "new_bonds_angstrom": {"Ga76–Ga91": 2.77, "As86–Hf162": 3.04, "Hf117–O204": 2.3, "Hf128–O166": 2.61, "O137–Hf216": 2.13, "O145–Hf207": 2.47, "O150–Hf216": 2.33}, "broken_bonds_angstrom": {"Ga91–O100": 2.97, "Hf128–O156": 2.92, "Hf128–O171": 3.14, "O150–Hf199": 3.07, "O173–Hf182": 3.29, "O204–Hf216": 3.18}}]}}, {"charge": "−3", "formation_energy_eV": {"HSE06": 4.75, "HISS": 5.74, "r²SCAN": 4.02}, "in_HSE06": {"net_spin_moment_mu_B": 0, "atoms": [{"atom": "Ga76", "bonds_angstrom": {"As62": 2.511, "As73": 2.518, "As77": 2.546, "Ga94": 2.573}, "bond_angles_degrees": [98.4, 101.3, 104.9, 106.0, 109.0, 135.6], "iao_charge": -0.02, "iao_charge_in_the_clean_stack": 0.1}, {"atom": "Ga94", "bonds_angstrom": {"Ga91": 2.524, "Ga76": 2.573, "Hf154": 2.801}, "bond_angles_degrees": [79.1, 126.6, 130.2], "iao_charge": -0.26, "iao_charge_in_the_clean_stack": 0.3}, {"atom": "Ga91", "bonds_angstrom": {"As86": 2.514, "Ga94": 2.524, "As83": 2.556}, "bond_angles_degrees": [106.0, 106.2, 143.7], "iao_charge": 0.05, "iao_charge_in_the_clean_stack": 0.33}, {"atom": "Hf154", "bonds_angstrom": {"O135": 2.037, "O175": 2.09, "O137": 2.196, "O139": 2.224, "O102": 2.242, "As89": 2.744, "Ga94": 2.801}, "iao_charge": 1.32, "iao_charge_in_the_clean_stack": 1.41}, {"atom": "As79", "bonds_angstrom": {"Ga82": 2.433, "Ga67": 2.45, "Ga84": 2.511}, "bond_angles_degrees": [100.6, 102.9, 105.4], "iao_charge": -0.09, "iao_charge_in_the_clean_stack": -0.1}, {"atom": "As89", "bonds_angstrom": {"Ga78": 2.355, "Ga96": 2.382, "Hf154": 2.744}, "bond_angles_degrees": [108.6, 117.0, 134.0], "iao_charge": -0.47, "iao_charge_in_the_clean_stack": -0.31}, {"atom": "O100", "bonds_angstrom": {"Hf179": 1.938, "Hf182": 1.969}, "bond_angles_degrees": [133.9], "iao_charge": -0.73, "iao_charge_in_the_clean_stack": -0.76}, {"atom": "O102", "bonds_angstrom": {"Hf172": 1.996, "Hf182": 2.213, "Hf154": 2.242}, "bond_angles_degrees": [99.6, 101.7, 117.2], "iao_charge": -0.77, "iao_charge_in_the_clean_stack": -0.74}], "distances_across_the_defect_angstrom": {"Ga94–Ga91": 2.52, "Ga76–Ga94": 2.57, "Ga94–Hf154": 2.8, "Ga76–Ga91": 3.24, "Ga91–Hf154": 4.76, "Ga76–Hf154": 4.88}, "new_bonds_angstrom": {"Ga76–Ga94": 2.57, "As86–Hf162": 3.08, "Ga91–Ga94": 2.52, "O102–Hf182": 2.21, "O112–Hf172": 2.25, "O114–Hf141": 2.49, "O121–Hf182": 2.6, "O135–Hf160": 2.14, "O145–Hf207": 2.22, "O166–Hf172": 2.23}, "broken_bonds_angstrom": {"As79–Ga94": 2.84, "As89–Ga94": 3.36, "Ga91–O100": 3.23, "Ga94–O102": 3.31, "O112–Hf179": 3.52, "Hf128–O156": 3.14, "O135–Hf172": 3.77, "O171–Hf172": 3.5, "O173–Hf182": 3.83}, "largest_move_of_a_host_atom_angstrom": {"within 5 Å": 1.67, "beyond": 1.18}, "localised_orbitals": [{"eV": 0.03, "spin": "both", "filling": 1.0, "share_on_the_near_atoms": 0.63, "largest_shares": {"Ga94": 0.16, "As89": 0.15, "Hf154": 0.08, "Ga76": 0.05}}, {"eV": 0.18, "spin": "both", "filling": 1.0, "share_on_the_near_atoms": 0.72, "largest_shares": {"Ga94": 0.15, "Ga76": 0.14, "As89": 0.12, "Ga91": 0.1}}, {"eV": 0.75, "spin": "both", "filling": 1.0, "share_on_the_near_atoms": 0.75, "largest_shares": {"As89": 0.34, "Ga91": 0.11, "Ga94": 0.1, "As86": 0.07}}], "included_correction_for_periodic_images_eV": 0.33, "near_atoms_angstrom": {"Ga94": [0.4, -0.67, -0.21], "Ga91": [0.8, 1.82, -0.33], "Ga76": [-1.39, 0.03, -1.92], "O175": [-1.47, -0.95, 2.4], "Hf154": [0.18, -2.21, 2.11], "As79": [2.41, -1.72, -1.91], "O135": [0.64, -0.75, 3.45], "O102": [2.4, -1.92, 2.11], "O100": [2.92, 1.35, 2.06], "Hf160": [-0.94, 0.67, 3.72], "As89": [-0.28, -3.94, 0.04], "As83": [2.55, 2.17, -2.16], "As73": [-3.05, -1.86, -1.94], "As86": [-0.27, 4.07, 0.04], "As62": [-0.23, 0.12, -4.15], "Hf182": [2.53, -0.08, 3.35], "As77": [-2.93, 2.04, -2.23], "O145": [0.93, 1.69, 3.98], "Ga82": [3.91, 0.15, -2.33], "Ga78": [-1.6, -3.86, -1.91], "Ga67": [1.24, -1.85, -4.06], "O139": [-1.48, -3.37, 3.05], "O137": [1.02, -3.99, 3.08], "Hf179": [3.99, 2.96, 2.13], "Hf172": [3.03, -3.62, 2.94], "Ga84": [3.86, -3.77, -1.95], "Ga96": [1.09, -5.89, -0.06]}}, "higher_forms_without_the_electronic_search": {"r²SCAN": [{"eV_higher": 0.61, "net_spin_moment_mu_B": 0, "new_bonds_angstrom": {"Ga76–Hf154": 3.08, "Ga91–Hf154": 2.96, "Ga94–Ga96": 2.43, "H103–Hf179": 2.1, "O137–Hf216": 2.27}, "broken_bonds_angstrom": {"As79–Ga94": 3.95, "As89–Ga96": 4.42, "O137–Hf154": 4.07, "O139–Hf154": 3.82}}, {"eV_higher": 0.75, "net_spin_moment_mu_B": 0, "new_bonds_angstrom": {"Ga76–Ga94": 2.47, "Ga91–Ga94": 2.49, "Hf117–O204": 2.36, "O137–Hf216": 2.08}, "broken_bonds_angstrom": {"As79–Ga94": 3.0, "As89–Ga94": 4.03, "Ga94–O102": 3.35, "O204–Hf216": 3.05}}, {"eV_higher": 1.01, "net_spin_moment_mu_B": 0, "new_bonds_angstrom": {"Ga76–Ga91": 2.76, "Ga94–Ga96": 2.38, "O100–Hf199": 2.12, "H103–Hf179": 2.03, "Hf117–O204": 2.3, "Hf128–O166": 2.45, "O137–Hf216": 2.13, "O145–Hf207": 2.31, "O150–Hf216": 2.24, "Hf202–O206": 2.78}, "broken_bonds_angstrom": {"As79–Ga94": 3.84, "As89–Ga96": 4.21, "Ga91–O100": 2.94, "Hf128–O156": 2.97, "Hf128–O171": 3.08, "O150–Hf199": 3.41, "O204–Hf216": 3.15}}, {"eV_higher": 1.61, "net_spin_moment_mu_B": 0, "new_bonds_angstrom": {"Ga76–Ga94": 2.58, "As86–Hf162": 3.05, "Ga91–Hf179": 2.92, "Hf117–O204": 2.32, "O137–Hf216": 2.05}, "broken_bonds_angstrom": {"Ga91–O100": 2.66, "Ga94–O102": 3.02, "Hf128–O171": 2.96, "O173–Hf182": 3.45, "O204–Hf216": 3.17}}]}}], "to_add_to_HSE06's_formation_energies_eV": {"with As from GaAs that is in equilibrium with the element Ga": -0.93}, "charges_tried_and_not_held": {"r²SCAN": {"−4": "an electron lay in the stack's own empty states, wholly or in part"}}, "agreement_of_the_functionals": {"formation_energies_of_one_sign": "7 of 7"}, "run_times": ["r²SCAN relaxation in our DFT code, 40 runs (216 to 217 atoms): 143 to 4,790 s each on 16 vCPUs (AMD EPYC, AMD EPYC 9755, Intel Xeon, Intel Xeon 6975P-C).", "search of the defect's forms with the learned potential PET-MAD, 2 runs (216 atoms): 290 to 373 s each on 16 vCPUs (AMD EPYC).", "r²SCAN single point with a search for lower states in our DFT code, 8 runs (216 to 217 atoms): 282 to 765 s each on 32 vCPUs (AMD EPYC, Intel Xeon).", "r²SCAN rough single points on the proposed forms in our DFT code, 4 runs (216 atoms): 175 to 389 s each on 16 vCPUs (AMD EPYC, Intel Xeon).", "r²SCAN relaxation in our DFT code, 36 runs (216 atoms): 160 to 2,220 s each on 32 vCPUs (AMD EPYC, AMD EPYC 9755, Intel Xeon).", "r²SCAN relaxation in our DFT code, 2 runs (216 to 217 atoms): 27 to 34 s each on one H100.", "relaxations with a learned potential, and not DFT, 14 runs (216 atoms): 6 to 18 s each on one shared H100.", "HSE06 relaxation in our DFT code, 11 runs (216 to 217 atoms): 308 to 1,756 s each on 32 vCPUs (AMD EPYC, AMD EPYC 9755, Intel Xeon).", "HSE06 single point with a search for lower states in our DFT code, 19 runs (216 to 217 atoms): 70 to 214 s each on one H100.", "HISS single point with a search for lower states in our DFT code, 7 runs (216 atoms): 86 to 112 s each on one H100.", "HISS single point with a search for lower states in our DFT code (217 atoms): 97 s on one H200.", "TASK single point with a search for lower states in our DFT code, 7 runs (216 atoms): 20 to 34 s each on one H100.", "TASK single point with a search for lower states in our DFT code (217 atoms): 24 s on one H200.", "HSE06 relaxation in our DFT code (434 atoms): 2,775 s on 60 vCPUs (AMD EPYC).", "HSE06 relaxation in our DFT code, 7 runs (433 atoms): 84 to 179 s each on one H100."]}